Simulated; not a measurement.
{"formula": "KMg4Bi3", "space_group": "P4/mmm", "property": "band gap", "method": {"name": "HSE06, without phonons or spin–orbit coupling, but for the values that name the coupling", "program": "dft", "known_error": "In our tests on 56 compounds of Tl, Pb or Bi, HSE06 without spin–orbit coupling missed the measured gap by 0.5 eV on average, and was usually too wide."}, "notes": ["HSE06's band edges were sought on its k-mesh, at points where the ground state's bands lie at or near their edges, and where its own levels pointed to a narrower gap. So a place that symmetry doesn't fix is usually taken from those bands, and is only rough.", "The change that spin–orbit coupling makes to the gap is from HSE06 made self-consistent with it.", "The gap with the coupling is the one to compare with measurement.", "In our tests on 16 gaps under 4 eV, HSE06 with the coupling was 0.2 eV narrower than measured on average, and it can be 1 eV narrower in an ionic crystal.", "Coordinates of k are in the reciprocal axes of the conventional cell.", "The remaining notes are on the crystal's structure and ground state.", "The ground state's two gaps alone don't show whether spin–orbit coupling has inverted the bands."], "caution": "Some of these results are doubtful; see the notes after them.", "values": {"band_gap_eV": 0.81, "gap_type": "indirect", "valence_top_at": "near k = (0.07, 0.07, 0)", "conduction_bottom_at": "M", "least_direct_gap_eV": 0.93, "least_direct_gap_at": "Γ", "band_gap_with_spin_orbit_eV": 0.31, "least_direct_gap_with_spin_orbit_eV": 0.44}, "structure": {"cell": {"a": 4.75, "c": 11.156}, "sites": [["K", "1a", 0, 0, 0], ["Mg", "4i", 0, 0.5, 0.3318], ["Bi", "1b", 0, 0, 0.5], ["Bi", "2h", 0.5, 0.5, 0.1837]], "relaxed_in": "r²SCAN+rVV10", "starting_structure": "a calculated one from the Open Quantum Materials Database"}, "ground_state": {"method": "r²SCAN+rVV10", "program": "dft", "energy_above_hull_meV_per_atom": 0, "band_gap_eV": 0.67, "band_gap_with_spin_orbit_eV": 0.23, "magnetic_order": "none"}, "notes_on_the_results": {"notes": ["In so narrow a gap the coupling may have inverted the bands, which this calculation doesn't check."]}, "run_times": {"this_property": ["HSE06 single point with band energies, 2 runs (8 atoms): 16 s (36 k-points, bands at 6 k-points) and 21 s (64 k-points, bands at 3 k-points) on 16 vCPUs (Intel Xeon).", "HSE06+SOC single point with band energies, 2 runs (8 atoms, 36 k-points): 2.1 min (bands at 1 k-point) and 2.2 min (bands at 3 k-points) on 16 vCPUs (Intel Xeon).", "Together these used 78 vCPU-minutes."]}}